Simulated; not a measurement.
{"formula": "La3ScS6", "space_group": "R-3", "property": "relaxed structure and formation energy", "method": {"name": "r²SCAN+rVV10", "program": "dft"}, "notes": ["A learned potential took the relaxation's first steps, and DFT finished it. No distortion of lower symmetry was looked for, except any that an order of spins or orbitals brings, so the crystal may be unstable against one.", "The hull is built from a list of measured and predicted phases of these elements, in the same method. Most of those were relaxed by a learned potential and then loosely by DFT, which in a few left the potential's cell as it was.", "In our tests the cohesive energies of 22 transition metals missed by 0.4 eV per atom on average, and a compound carries its elements' errors in proportion.", "A label such as Sc1 counts that element's sites, in the structure's order.", "The gap in r²SCAN+rVV10 is typically 20 to 30% too narrow, by our tests."], "structure": {"cell": {"a": 11.841, "c": 13.521}, "sites": [["La", "18f", 0.0484, 0.2715, 0.1965], ["Sc", "3a", 0, 0, 0], ["Sc", "3b", 0, 0, 0.5], ["S", "18f", 0.0263, 0.1996, 0.3994], ["S", "18f", 0.0309, 0.1892, 0.8886]], "relaxed_in": "r²SCAN+rVV10", "before_relaxation": {"source": "a calculated one from the Alexandria database", "space_group": "R-3", "cell": {"a": 11.855, "c": 13.675}, "sites": [["La", "18f", 0.048, 0.2708, 0.1983], ["Sc", "3a", 0, 0, 0], ["Sc", "3b", 0, 0, 0.5], ["S", "18f", 0.0264, 0.2014, 0.4007], ["S", "18f", 0.0307, 0.1887, 0.8876]]}}, "values": {"formation_energy_eV_per_atom": -2.402, "energy_above_hull_meV_per_atom": 77, "cohesive_energy_eV_per_atom": 5.94, "band_gap_eV": 2.82, "gap_is_direct": false, "least_direct_gap_eV": 2.87, "density_g_per_cm3": 3.97, "volume_Å3_per_atom": 27.37, "magnetic_order": "none", "dimensions_of_bonding": 3, "is_polar": false, "nearest_neighbours_Å": {"Sc–S": 2.57, "La–S": 2.85}, "neighbours": {"La": "6 S at 2.85 to 2.93 Å", "Sc1": "6 S at 2.57 Å [ScS₆ octahedron]", "Sc2": "6 S at 2.61 Å [ScS₆ octahedron, angles 85 to 95°]", "S1": "1 Sc at 2.61 Å and 3 La (1 at 2.85, 1 at 2.89 and 1 at 2.93 Å)", "S2": "1 Sc at 2.57 Å and 3 La (1 at 2.85, 1 at 2.87 and 1 at 2.91 Å)"}, "shortest_distances_of_other_pairs_Å": {"La–Sc": 3.99}, "lowest_mixture_of_other_formulas": [{"formula": "La2S3", "space_group": "Pnma", "share_of_atoms": 0.5, "formation_energy_eV_per_atom": -2.538, "structure_is_from": "the Materials Project"}, {"formula": "LaScS3", "space_group": "Pnma", "share_of_atoms": 0.5, "formation_energy_eV_per_atom": -2.415, "structure_is_from": "the Materials Project"}], "energy_above_that_mixture_meV_per_atom": 75}, "notes_on_the_results": {"notes": ["Through its 6 S, La shares edges with 4 La and 2 Sc, and corners with 4 La (La–S–La 118 to 127°) and 2 Sc. Through its 6 S, each Sc shares edges with 6 La, and corners with 6 La.", "The formation energy is relative to double hcp La, hcp Sc (ferromagnetic in r²SCAN+rVV10, unlike the real metal; the moments lower that metal by about 40 meV per Sc atom) and orthorhombic S₈.", "The crystal lies 77 meV per atom above another structure of this formula, one built by analogy with a form of Gd₃ScS₆, in space group Pnnm. That structure has a formation energy of −2.478 eV per atom and 23.4 Å³ per atom, and is listed with 40 atoms in its primitive cell. On its own mesh of k-points, that structure's gap is 0.8 eV in r²SCAN+rVV10 (a full calculation, which looks between those k-points, may find it up to 1 eV narrower, or closed).", "No moments survive from a start with parallel spins.", "The band gap is indirect, from the zone-boundary point k = (0.5, 0.5, 0) to the zone-boundary point k = (0.5, 0, 0.5). The least direct gap lies at the zone-boundary point k = (0.5, 0.5, 0). Here k is in the reciprocal axes of the conventional cell."], "on_the_method": {"known_error": "On compounds with a large volume per atom in our tests, it missed measured formation enthalpies by 0.06 eV per atom and volumes by 1.7% on average. Its competing phases and elements may have used any of our builds. Put on one zero, their energies agreed within 0.13 meV per atom in nine of ten, but about one magnetic run in fifty ended in another state."}}, "run_times": {"relaxation_and_ground_state": ["The learned potential PET-MAD, first guess at the structure, which DFT may not use (20 atoms): 11 s on 4 vCPUs (AMD EPYC).", "r²SCAN+rVV10 single point, 2 runs (20 atoms): 9 s (81 k-points) and 12 s (3×3×3 k-mesh, spin-polarised) on 16 vCPUs (AMD EPYC).", "r²SCAN+rVV10 relaxation (20 atoms, 3×3×3 k-mesh, 5 steps): 10 s on 16 vCPUs (AMD EPYC).", "r²SCAN+rVV10 single point with band energies, 3 runs (20 atoms, 3×3×3 k-mesh): from 14 s (bands at 38 k-points) to 17 s (bands at 42 k-points) on 16 vCPUs (AMD EPYC), summing to 48 s.", "Together these used 22 vCPU-minutes."]}}